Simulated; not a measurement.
{"material": "amorphous Ga₆₃Al₂₂Zn₁₅ oxide", "family": "amorphous oxide semiconductors", "design": {"base": "Ga", "second": "Zn", "second_percent": 15, "third": "Al", "third_percent": 22, "fourth": null, "fourth_percent": 0}, "nominal_atomic_percent": {"Al": 9.07, "Ga": 25.98, "O": 58.76, "Zn": 6.19}, "method": "One cell of this glass, which learned potentials quenched from the melt and DFT then relaxed. One cell's values scatter about the glass's. Springs kept the hot anions from pairing. So fast a quench leaves more disorder than a real glass has, and the composition may really crystallise or unmix. VASP then calculated the cells in r²SCAN+rVV10 at one k-point, without spin. A cell counts as relaxed if no force is over 0.15 eV/Å. A learned potential proposes how the ions follow a strain or a field, and directions in which it slides are pinned. That can leave one cell's modulus a fifth too high. The moduli are Voigt's averages, an upper bound. Neighbours are counted within 1.32 times the cation's usual distance to its three nearest anions, and their means are over the cations. The mean bond length averages each kind of bond's median. The formation energy is from the elements' crystals and molecules, whose runs had their own cutoff and k-meshes, with no correction. The electrons' responses are plain r²SCAN's. The spectrum is of independent electrons on a finer mesh, with the empty bands raised by HSE06's shift. Tauc's line is fitted where α is 30,000 to 200,000 per cm, and no gap is given where it ends well below the cells' lowest transitions. The index is at 633 nm, from ε∞ in a finite field, with that spectrum's dispersion.", "check_against_measurements": {"summary": "Against measurements on dense films and bulk glasses of oxides and oxynitrides, this method's mean error, and its root-mean-square error in a change, were: density 1% low and 5% (45 cases); Young's modulus 18% low and 21% (29 cases); index 1% high and 3% (34 cases); dielectric constant κ 3% low and 37% (76 cases); Tauc gap 13% low and 23% (31 cases, and 1 with no value). Over amorphous materials of all sorts, they were 1% high and 2% for 50 bond lengths, and 1% high and 13% for 53 coordination numbers. No formation energy or thermal conductivity was compared.", "properties": {"density": {"bar": "met", "least_change_taken_as_resolved": "12%"}, "Young's modulus": {"bar": "missed, with an error in a change of 21% (23% among films), against a bar of 11% and 64% for predicting no change", "least_change_taken_as_resolved": "26%"}, "refractive index": {"bar": "missed, with an error in a change of 4.1% among films, against a bar of 3.5% and 19% for predicting no change", "least_change_taken_as_resolved": "7%"}, "dielectric constant κ": {"bar": "missed, with an error in a change of 37% (45% among films), against a bar of 15% and 90% for predicting no change", "least_change_taken_as_resolved": "57%"}, "mean bond length": {"bar": "missed, with an error in a change of 2.7% among films, against a bar of 2% and 22% for predicting no change", "least_change_taken_as_resolved": "4%"}, "mean coordination number": {"bar": "missed, with an error in a change of 13% (15% among films), against a bar of 10% and 69% for predicting no change", "least_change_taken_as_resolved": "17%"}}}, "atoms_in_the_cell": {"Al": 9, "Ga": 25, "O": 57, "Zn": 6}, "density_g_per_cm3": 4.704, "youngs_modulus_gpa": 122.395, "mean_coordination": 4.475, "mean_bond_length_angstrom": 1.878, "formation_energy_ev_per_atom": -2.223, "static_dielectric_constant": 10.636, "refractive_index": 1.827, "bulk_modulus_gpa": 104.434, "shear_modulus_gpa": 46.906, "electronic_dielectric_constant": 3.25, "hse06_gap_between_levels_at_gamma_ev": 3.739, "failures": [], "structure_from_the_learned_potential": {"cubic_cell_side_angstrom": 10.534, "positions_angstrom": {"Al": [[4.682, 4.909, 2.983], [8.461, 3.388, 7.426], [4.047, 4.609, 0.244], [2.226, 0.515, 7.231], [1.44, 3.266, 5.928], [3.668, 5.16, 5.977], [1.021, 8.733, 5.201], [10.158, 0.705, 6.591], [7.144, 3.302, 2.454]], "Ga": [[2.278, 9.294, 9.9], [3.852, 1.681, 9.485], [7.988, 1.446, 4.971], [1.822, 3.41, 2.701], [0.765, 8.626, 1.947], [9.076, 9.462, 3.713], [0.667, 1.163, 1.46], [8.177, 0.591, 1.59], [4.041, 7.608, 1.338], [4.342, 1.833, 2.053], [5.716, 7.659, 6.374], [9.793, 4.06, 3.681], [2.208, 4.659, 8.765], [7.188, 5.242, 5.37], [4.621, 7.188, 8.805], [5.584, 2.595, 6.662], [7.551, 6.576, 2.948], [7.956, 6.206, 8.346], [6.025, 9.6, 3.543], [6.475, 2.462, 9.983], [1.95, 6.315, 3.561], [6.875, 5.6, 0.336], [3.096, 0.96, 4.476], [8.433, 8.3, 0.164], [10.274, 8.633, 7.886]], "O": [[2.29, 7.449, 2.084], [2.726, 0.32, 8.911], [8.004, 10.096, 0.079], [7.61, 8.342, 3.649], [5.384, 1.912, 8.419], [8.151, 2.951, 3.863], [4.398, 6.452, 6.906], [6.3, 6.499, 9.239], [5.28, 8.989, 5.169], [3.477, 5.812, 9.533], [7.264, 7.309, 1.172], [0.8, 5.075, 2.954], [2.226, 7.438, 4.999], [3.113, 3.32, 9.721], [2.232, 2.626, 4.466], [4.609, 0.663, 3.453], [7.514, 2.216, 1.099], [9.332, 0.081, 5.109], [2.101, 9.967, 4.236], [6.992, 3.846, 6.558], [3.444, 5.371, 4.196], [4.987, 1.411, 0.379], [9.07, 2.107, 6.438], [5.3, 8.731, 7.842], [7.634, 4.899, 1.98], [4.775, 8.602, 2.639], [3.645, 0.771, 6.291], [3.29, 4.209, 1.843], [0.067, 8.397, 3.664], [5.738, 4.076, 10.473], [1.093, 1.845, 6.935], [9.809, 10.51, 2.224], [3.865, 8.366, 10.208], [10.364, 7.754, 6.265], [10.05, 7.745, 0.929], [1.492, 9.96, 0.895], [4.429, 3.634, 5.871], [1.141, 8.165, 9.026], [6.056, 5.765, 3.977], [4.875, 5.954, 1.413], [9.525, 10.328, 7.966], [0.069, 2.733, 2.532], [2.206, 4.583, 6.914], [0.084, 4.15, 5.343], [8.084, 2.56, 8.969], [10.325, 1.849, 10.498], [2.445, 1.742, 1.937], [5.423, 3.256, 2.791], [7.265, 6.716, 6.532], [7.372, 0.324, 3.27], [8.724, 5.637, 4.297], [9.121, 5.018, 7.446], [6.427, 1.131, 5.903], [8.481, 5.222, 9.974], [0.654, 4.877, 9.635], [1.058, 9.892, 6.627], [8.947, 7.711, 8.949]], "Zn": [[10.03, 5.922, 5.959], [0.103, 6.613, 10.029], [9.08, 0.83, 9.451], [9.687, 3.687, 10.202], [5.31, 10.328, 6.771], [3.542, 8.64, 4.148]]}}, "structure_relaxed_by_dft": {"cubic_cell_side_angstrom": 10.512, "positions_angstrom": {"Al": [[4.659, 4.897, 2.98], [8.452, 3.382, 7.412], [4.041, 4.591, 0.237], [2.238, 0.522, 7.211], [1.42, 3.267, 5.916], [3.651, 5.166, 5.949], [1.02, 8.716, 5.199], [10.157, 0.703, 6.576], [7.135, 3.299, 2.458]], "Ga": [[2.271, 9.25, 9.866], [3.85, 1.656, 9.471], [7.987, 1.442, 4.96], [1.807, 3.408, 2.696], [0.759, 8.612, 1.938], [9.069, 9.419, 3.715], [0.678, 1.152, 1.457], [8.182, 0.598, 1.592], [4.045, 7.59, 1.329], [4.343, 1.837, 2.051], [5.705, 7.652, 6.349], [9.761, 4.076, 3.649], [2.195, 4.643, 8.751], [7.151, 5.213, 5.352], [4.606, 7.17, 8.775], [5.556, 2.584, 6.629], [7.52, 6.578, 2.951], [7.93, 6.186, 8.323], [6.001, 9.617, 3.545], [6.465, 2.441, 9.962], [1.914, 6.317, 3.553], [6.854, 5.587, 0.344], [3.085, 0.964, 4.453], [8.396, 8.289, 0.163], [10.249, 8.603, 7.879]], "O": [[2.287, 7.435, 2.071], [2.725, 0.3, 8.885], [7.97, 10.088, 0.08], [7.578, 8.341, 3.661], [5.371, 1.895, 8.386], [8.129, 2.971, 3.875], [4.373, 6.454, 6.889], [6.28, 6.469, 9.221], [5.251, 8.989, 5.164], [3.467, 5.792, 9.515], [7.222, 7.306, 1.179], [0.775, 5.075, 2.903], [2.225, 7.42, 5.013], [3.112, 3.299, 9.701], [2.22, 2.635, 4.46], [4.622, 0.663, 3.453], [7.516, 2.226, 1.104], [9.353, 0.083, 5.091], [2.088, 9.944, 4.219], [6.98, 3.829, 6.557], [3.407, 5.357, 4.171], [4.996, 1.386, 0.382], [9.075, 2.109, 6.426], [5.311, 8.717, 7.834], [7.627, 4.892, 1.986], [4.776, 8.591, 2.627], [3.656, 0.815, 6.277], [3.288, 4.175, 1.828], [0.08, 8.34, 3.663], [5.727, 4.057, 10.446], [1.099, 1.847, 6.927], [9.809, 10.457, 2.222], [3.869, 8.346, 10.174], [10.32, 7.756, 6.241], [10.007, 7.728, 0.935], [1.501, 9.941, 0.881], [4.462, 3.667, 5.799], [1.137, 8.105, 9.007], [6.016, 5.764, 3.969], [4.869, 5.925, 1.409], [9.523, 10.308, 7.949], [0.053, 2.708, 2.532], [2.217, 4.556, 6.894], [0.094, 4.175, 5.311], [8.074, 2.562, 8.954], [10.301, 1.831, 10.48], [2.448, 1.717, 1.959], [5.419, 3.255, 2.79], [7.247, 6.69, 6.516], [7.372, 0.353, 3.274], [8.692, 5.642, 4.284], [9.115, 5.007, 7.431], [6.428, 1.117, 5.895], [8.481, 5.223, 9.971], [0.647, 4.837, 9.638], [1.083, 9.871, 6.614], [8.911, 7.698, 8.928]], "Zn": [[9.989, 5.931, 5.929], [0.049, 6.561, 10.024], [9.048, 0.827, 9.42], [9.658, 3.662, 10.203], [5.3, 10.317, 6.795], [3.533, 8.612, 4.129]]}}, "run_times": ["melt and quench on the learned potential PET-MAD-S 1.6 (with VASP's single points, to correct its pressure), 6 runs (97 to 102 atoms): 2,167 to 5,171 s each on 16 vCPUs (AMD EPYC, Intel Xeon).", "r²SCAN+rVV10 relaxation in VASP, 6 runs (97 to 102 atoms): 593 to 1,392 s each on 16 vCPUs (AMD EPYC, Intel Xeon).", "r²SCAN response to a field in VASP, 4 runs (97 to 102 atoms): 2,053 to 2,531 s each on 16 vCPUs (AMD EPYC).", "r²SCAN+rVV10 force constants in VASP, 4 runs (97 to 102 atoms): 928 to 1,431 s each on 16 vCPUs (AMD EPYC, Intel Xeon).", "r²SCAN+rVV10 elastic constants in VASP, 6 runs (97 to 102 atoms): 1,405 to 2,162 s each on 16 vCPUs (AMD EPYC, Intel Xeon).", "HSE06 levels in VASP, 4 runs (97 to 102 atoms): 212 to 717 s each on 16 vCPUs (AMD EPYC).", "r²SCAN optical spectrum in VASP, 4 runs (97 to 102 atoms): 1,361 to 2,135 s each on 16 vCPUs (AMD EPYC, Intel Xeon)."]}